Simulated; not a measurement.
{"formula": "KAu4In2", "space_group": "I4/mcm", "property": "Seebeck coefficient against doping and temperature", "of": {"carriers": "electrons"}, "method": {"name": "Boltzmann equation at a constant relaxation time, on r²SCAN's bands with spin–orbit coupling", "program": "The DFT code and BoltzTraP2 26.3.1", "known_error": "In our tests on six undoped semimetals at 300 K, it had the wrong sign in four, and missed the measured coefficients by 9 to 177 μV/K. In later tests with the DFT code on ScAs and WSi₂, whose bands overlap by over 1 eV, it had the right signs, and missed their small coefficients by up to 7 μV/K. Our only test on a doped crystal whose bands overlap by over 0.1 eV in r²SCAN was Cu₃SbSe₄, which is really a semiconductor, and there it missed measured coefficients by up to 340 μV/K."}, "notes": ["Each mass is that of one parabolic band with as many electrons and the same conductivity or Seebeck coefficient. Those are of the electrons alone, and count the undoped crystal's own among them.", "The values without an axis are for grains of all orientations side by side.", "While one sign of carrier conducts, the coefficient depends on how the relaxation time changes with energy, and not on its length. The second set of values has scattering in proportion to the density of states, which in doped crystals missed measurements by more, nearly always falling short, and sometimes had the wrong sign. Among undoped semimetals it had the measured sign in CoSi, NbP, NbAs, TaAs and ScAs, but on r²SCAN's bands not in Fe₂VAl.", "Doping only moves the Fermi level in the static crystal's bands, which is crude at 10²¹ per cm³. Phonon drag and polarons are left out, and whether the crystal can be so doped or so heated isn't calculated."], "caution": "Some of these results are doubtful; see the notes after them.", "values": {"seebeck_coefficient_microvolt_per_K": null}, "structure": {"cell": {"a": 8.735, "c": 8.426}, "sites": [["K", "4a", 0, 0, 0.25], ["Au", "16l", 0.1512, 0.6512, 0.1651], ["In", "8h", 0.3553, 0.8553, 0]], "relaxed_in": "r²SCAN", "starting_structure": "a measured one from the Crystallography Open Database"}, "ground_state": {"method": "r²SCAN", "program": "dft", "energy_above_hull_meV_per_atom": 0, "magnetic_order": "none"}, "notes_on_the_results": {"notes": ["The interpolation misses further points by about 41 meV and puts a band edge 50 meV beyond every calculated level, which is more than our check allows. So the figures are only a guide, and aren't counted as this crystal's values.", "The undoped crystal's own electrons and holes change the coefficient by 10 μV/K or more up to 10²¹ per cm³ at 300 K, up to 10²¹ at 600 K and up to 10²¹ at 900 K, and the second set's often at heavier doping and lower temperature too. Those values hang on the overlap, and on giving electrons and holes the same relaxation time. r²SCAN can close a real gap.", "The bands have an overlap of 1.19 eV, against an overlap of 1.26 eV without spin–orbit coupling. A narrow gap or an overlap can change much with the method, and these results with it.", "Within 0.3 eV of their bottom, the conduction bands have minima at a point near k = (0, 0, 0.43) (2 valleys). Here k is in the reciprocal axes of the conventional cell. Valleys with a barrier of under 15 meV between them count as one.", "BoltzTraP2 interpolated the bands from 623 k-points that symmetry leaves distinct, and misses further points in and around the overlap by about 41 meV.", "If the real crystal has a gap, even HSE06 may leave it too narrow or closed, since the structure was relaxed without one, which can move the bonds that set it.", "The undoped values hang on the overlap, and the coefficient above all on the assumption that electrons and holes have the same relaxation time.", "The highest power factor is sought among the dopings of 10¹⁷ to 10²¹ per cm³ that give the coefficient the carriers' own sign, and leave the Fermi level within 0.5 eV of the overlap. At 300, 600 and 900 K it is still rising at one of those limits. At 300, 600 and 900 K its coefficient is under 100 μV/K in size, so the carriers' own conduction of heat would leave a poor thermoelectric."]}, "run_times": {"this_property": ["r²SCAN+SOC single point with band energies, 6 runs (14 atoms, 192 k-points): from 48 s (bands at 18 k-points) to 1.9 min (bands at 108 k-points) on 16 vCPUs (Intel Xeon), summing to 9.8 min.", "BoltzTraP2, band interpolation and Boltzmann transport (14 atoms, 12 bands, 623 irreducible k-points): 14 s on 4 vCPUs (Intel Xeon).", "BoltzTraP2, band interpolation and search for valleys (14 atoms, 12 bands, 623 irreducible k-points): 9 s on 4 vCPUs (Intel Xeon).", "Together these used 2.6 vCPU-hours."]}}